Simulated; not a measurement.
{"formula": "Ca3ScHf2As6", "space_group": "C2/m", "property": "relaxed structure and formation energy", "method": {"name": "r²SCAN", "program": "dft", "known_error": "On compounds other than oxides and halides in our tests, it missed measured formation enthalpies by 0.06 eV per atom and volumes by 1.6% on average. Its competing phases and elements may have used any of our builds. Put on one zero, their energies agreed within 0.13 meV per atom in nine of ten, but about one magnetic run in fifty ended in another state."}, "notes": ["A learned potential took the relaxation's first steps, and DFT finished it. No distortion of lower symmetry was looked for, except any that an order of spins or orbitals brings, so the crystal may be unstable against one.", "The values with spin–orbit coupling rest on a further run, with no atom moved. All the others leave it out.", "The hull is built from a list of measured and predicted phases of these elements, in the same method. Most of those were relaxed by a learned potential and then loosely by DFT, which in a few left the potential's cell as it was.", "In our tests the cohesive energies of 22 transition metals missed by 0.4 eV per atom on average, and a compound carries its elements' errors in proportion.", "The states at the Fermi level are averaged over about 0.1 eV.", "A label such as Ca1 counts that element's sites, in the structure's order.", "Our list of phases has no other structure of this formula, so none was compared."], "values": {"formation_energy_eV_per_atom": -1.37, "energy_above_hull_meV_per_atom": 15, "cohesive_energy_eV_per_atom": 4.72, "band_gap_eV": 0.0, "states_at_fermi_level_per_eV_per_atom": 0.2, "unenhanced_sommerfeld_coefficient_mJ_per_K2_per_mol_of_atoms": 0.48, "density_g_per_cm3": 5.86, "volume_Å3_per_atom": 22.94, "magnetic_order": "none", "formation_energy_with_spin_orbit_eV_per_atom": -1.371, "band_gap_with_spin_orbit_eV": 0.0, "states_at_fermi_level_with_spin_orbit_per_eV_per_atom": 0.21, "dimensions_of_bonding": 3, "is_polar": false, "nearest_neighbours_Å": {"Hf–As": 2.73, "Sc–As": 2.76, "Ca–As": 2.94}, "neighbours": {"Ca1": "6 As (2 at 2.94 and 4 at 2.96 Å) [CaAs₆ octahedron, angles 84 to 96°]", "Ca2": "6 As (2 at 2.94 and 4 at 2.96 Å) [CaAs₆ octahedron, angles 83 to 97°]", "Sc": "6 As at 2.76 Å [ScAs₆ octahedron]", "Hf": "6 As at 2.73 Å [HfAs₆ octahedron]", "As1": "2 Hf at 2.73 Å, 1 Sc at 2.76 Å and 3 Ca (1 at 2.94 and 2 at 2.96 Å)", "As2": "2 Hf at 2.73 Å, 1 Sc at 2.76 Å and 3 Ca (1 at 2.94 and 2 at 2.96 Å)"}, "shortest_distances_of_other_pairs_Å": {"Ca–Ca": 3.93, "Hf–Hf": 3.95, "Sc–Hf": 3.95}, "lowest_mixture_of_other_formulas": [{"formula": "CaHfAs2", "space_group": "R-3m", "share_of_atoms": 0.667, "formation_energy_eV_per_atom": -1.358, "structure_is_from": "Alexandria"}, {"formula": "CaAs", "space_group": "P-62m", "share_of_atoms": 0.167, "formation_energy_eV_per_atom": -1.288, "structure_is_from": "the Materials Project"}, {"formula": "ScAs", "space_group": "Fm-3m", "share_of_atoms": 0.167, "formation_energy_eV_per_atom": -1.593, "structure_is_from": "the Materials Project"}], "energy_above_that_mixture_meV_per_atom": 15}, "structure": {"cell": {"a": 6.841, "b": 11.868, "c": 7.155, "beta": 108.63}, "sites": [["Ca", "2a", 0, 0, 0], ["Ca", "4g", 0, 0.3345, 0], ["Sc", "2d", 0, 0.5, 0.5], ["Hf", "4h", 0, 0.167, 0.5], ["As", "4i", 0.2373, 0, 0.7231], ["As", "8j", 0.2431, 0.3315, 0.7235]], "relaxed_in": "r²SCAN", "before_relaxation": {"source": "a calculated one from the Alexandria database", "space_group": "C2/m", "cell": {"a": 6.859, "b": 11.888, "c": 7.196, "beta": 108.59}, "sites": [["Ca", "2a", 0, 0, 0], ["Ca", "4g", 0, 0.3343, 0], ["Sc", "2d", 0, 0.5, 0.5], ["Hf", "4h", 0, 0.1669, 0.5], ["As", "4i", 0.2377, 0, 0.7234], ["As", "8j", 0.243, 0.3317, 0.7236]]}}, "notes_on_the_results": {"notes": ["Through its 6 As, each Ca shares edges with 6 Ca, 2 Sc and 4 Hf, and corners with 2 Sc and 4 Hf. Through its 6 As, Sc shares edges with 6 Ca and 6 Hf, and corners with 6 Ca. Through its 6 As, Hf shares edges with 6 Ca, 3 Sc and 3 Hf, and corners with 6 Ca.", "The formation energy is relative to fcc Ca, hcp Sc (ferromagnetic in r²SCAN, unlike the real metal; the moments lower that metal by about 40 meV per Sc atom), hcp Hf and black As (not its usual form).", "No moments survive from a start with parallel spins."]}, "run_times": {"relaxation_and_ground_state": ["The learned potential PET-MAD, first guess at the structure, which DFT may not use (12 atoms): 11 s on 4 vCPUs (AMD EPYC).", "r²SCAN single point, 2 runs (12 atoms): 20 s (36 k-points, spin-polarised) and 21 s (5×5×5 k-mesh, light settings) on 4 vCPUs (AMD EPYC).", "r²SCAN single point, 2 runs (12 atoms): 12 s (5×5×5 k-mesh, spin-polarised, light settings) and 19 s (360 k-points) on 16 vCPUs (AMD EPYC).", "r²SCAN relaxation (12 atoms, 160 k-points, 4 steps): 18 s on 16 vCPUs (AMD EPYC).", "r²SCAN single point with band energies (12 atoms, 180 k-points, bands at 222 k-points): 21 s on 16 vCPUs (AMD EPYC).", "r²SCAN single point with density of states (12 atoms, 80 k-points, 640-point k-mesh for the density of states): 19 s on 16 vCPUs (AMD EPYC).", "r²SCAN+SOC single point with density of states (12 atoms, 80 k-points, 640-point k-mesh for the density of states): 96 s on 16 vCPUs (AMD EPYC).", "Together these used 53 vCPU-minutes."]}}